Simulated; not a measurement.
{"formula": "Mg2SnGeP4", "space_group": "I-4", "property": "Seebeck coefficient against doping and temperature", "of": {"carriers": "electrons"}, "method": {"name": "Boltzmann equation at a constant relaxation time, on HSE06's bands with spin–orbit coupling, as our own script fitted them to its levels and r²SCAN's", "program": "The DFT code and BoltzTraP2 26.3.1"}, "notes": ["BoltzTraP2 interpolated the bands from 368 k-points that symmetry leaves distinct, and misses further points near the edges by about 1 meV.", "Each mass is that of one parabolic band with as many electrons and the same conductivity or Seebeck coefficient.", "The values without an axis are for grains of all orientations side by side.", "While one sign of carrier conducts, the coefficient depends on how the relaxation time changes with energy, and not on its length. The second set of values has scattering in proportion to the density of states, which in doped crystals missed measurements by more, nearly always falling short, and sometimes had the wrong sign.", "Doping only moves the Fermi level in the static crystal's bands, which is crude at 10²¹ per cm³. Phonon drag and polarons are left out, and whether the crystal can be so doped or so heated isn't calculated.", "The remaining notes are on the crystal's structure and ground state.", "The gap in r²SCAN is typically 20 to 30% too narrow, by our tests."], "caution": "Some of these results are doubtful; see the notes after them.", "values": {"net_doping_per_cm3": [1e+18, 1e+19, 1e+20, 1e+21], "seebeck_coefficient_microvolt_per_K": {"300 K": [-507, -317, -154, -57], "600 K": [-635, -438, -251, -110], "900 K": [-708, -510, -317, -151]}, "seebeck_coefficient_with_scattering_by_density_of_states_microvolt_per_K": {"300 K": [-369, -186, -76, -11], "600 K": [-518, -323, -153, -35], "900 K": [-599, -402, -214, -67]}, "seebeck_coefficient_by_axis_microvolt_per_K": {"a": {"300 K": [-496, -307, -150, -61], "600 K": [-633, -437, -252, -117], "900 K": [-712, -514, -322, -159]}, "c": {"300 K": [-531, -337, -163, -49], "600 K": [-638, -440, -249, -98], "900 K": [-699, -501, -307, -136]}}, "conductivity_over_relaxation_time_1e18_per_ohm_m_s": {"300 K": [0.065, 0.64, 5.8, 45], "600 K": [0.054, 0.53, 5.1, 42], "900 K": [0.046, 0.46, 4.5, 38]}, "conductivity_over_relaxation_time_by_axis_1e18_per_ohm_m_s": {"a": {"300 K": [0.067, 0.65, 5.7, 44], "600 K": [0.053, 0.52, 5.0, 42], "900 K": [0.045, 0.45, 4.4, 39]}, "c": {"300 K": [0.06, 0.6, 6.1, 47], "600 K": [0.055, 0.55, 5.4, 42], "900 K": [0.046, 0.46, 4.5, 37]}}, "fermi_level_above_the_conduction_band_bottom_eV": {"300 K": [-0.07, -0.01, 0.07, 0.24], "600 K": [-0.22, -0.1, 0.03, 0.22], "900 K": [-0.41, -0.23, -0.05, 0.18]}, "conductivity_mass_in_electron_masses": {"300 K": [0.44, 0.44, 0.48, 0.63], "600 K": [0.53, 0.53, 0.55, 0.67], "900 K": [0.62, 0.62, 0.63, 0.74]}, "seebeck_mass_in_electron_masses": {"300 K": [1.1, 1.2, 1.4, 1.9], "600 K": [1.5, 1.5, 1.6, 2.0], "900 K": [1.8, 1.8, 1.8, 2.1]}, "highest_power_factor_over_relaxation_time_1e10_W_per_m_K2_s": {"300 K": 14, "600 K": 51, "900 K": 88}, "doping_at_that_power_factor_per_cm3": {"300 K": 2e+20, "600 K": 1e+21, "900 K": 1e+21}, "seebeck_coefficient_at_that_power_factor_microvolt_per_K": {"300 K": -117, "600 K": -110, "900 K": -151}, "gap_of_these_bands_eV": 2.26}, "structure": {"cell": {"a": 5.827, "c": 11.085}, "sites": [["Mg", "2a", 0, 0, 0], ["Mg", "2c", 0, 0.5, 0.25], ["Sn", "2b", 0, 0, 0.5], ["Ge", "2d", 0, 0.5, 0.75], ["P", "8g", 0.2329, 0.2652, 0.6309]], "relaxed_in": "r²SCAN", "starting_structure": "a calculated one from the Open Quantum Materials Database"}, "ground_state": {"method": "r²SCAN", "program": "dft", "energy_above_hull_meV_per_atom": 7, "magnetic_order": "none"}, "notes_on_the_results": {"notes": ["The bands are r²SCAN's, corrected by a fit to HSE06's own levels at 51 k-points. Near the edges the fit misses a point that is left out of it by about 2 meV, on average.", "The bands have a gap of 2.26 eV, against a gap of 1.87 eV in r²SCAN with spin–orbit coupling.", "Within 0.3 eV of their bottom, the conduction bands have minima at Γ (one valley), at a point near k = (0.01, 0.14, 0.99) (4 valleys, 0.03 eV higher), at the zone-boundary point k = (0.5, 0.5, 0) (2 valleys, 0.06 eV higher), at Γ (one valley, 0.10 eV higher) and further off at other points. Here k is in the reciprocal axes of the conventional cell. Valleys with a barrier of under 15 meV between them count as one.", "The highest power factor is sought among the dopings of 10¹⁷ to 10²¹ per cm³ that give the coefficient the carriers' own sign, and leave the Fermi level within 0.5 eV of the gap. At 600 and 900 K it is still rising at one of those limits."], "on_the_method": {"known_error": "In our only tests with gaps over 1 eV in r²SCAN, on three oxides and TiCoSb, whose gaps reach 2.2 eV, it fell short of all 14 measured coefficients, typically by a third."}}, "run_times": {"this_property": ["r²SCAN+SOC single point with band energies, 4 runs (8 atoms, 4×4×4 k-mesh): from 14 s (bands at 34 k-points) to 36 s (bands at 158 k-points) on 16 vCPUs (AMD EPYC), summing to 1.9 min.", "r²SCAN+SOC single point with band energies, 2 runs (8 atoms, 4×4×4 k-mesh): 13 s (bands at 3 k-points) and 23 s (bands at 8 k-points) on 4 vCPUs (AMD EPYC).", "Gaussian-process model of a hybrid's correction to the bands, 3 runs: 2 to 3 s each on 4 vCPUs (AMD EPYC), summing to 8 s.", "HSE06+SOC single point with band energies, 2 runs (8 atoms, 32 k-points, light settings): 2.6 min (bands at 19 k-points) and 3.1 min (bands at 24 k-points) on 16 vCPUs (AMD EPYC).", "BoltzTraP2, band interpolation and Boltzmann transport (8 atoms, 18 bands, 368 irreducible k-points): 16 s on 4 vCPUs (AMD EPYC).", "BoltzTraP2, band interpolation and search for valleys (8 atoms, 18 bands, 368 irreducible k-points): 18 s on 4 vCPUs (AMD EPYC).", "Together these used 2.1 vCPU-hours."]}}